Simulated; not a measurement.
{"formula": "Ru2Sn3", "space_group": "P-4c2", "property": "vacancy", "of": {"defect": "Ru vacancy", "site": ["Ru", "2a", 0, 0, 0.25], "charge": 0}, "method": {"name": "r²SCAN supercell, relaxed in a fixed cell", "program": "dft", "known_error": "In 25 pure metals the vacancy's energy was 0.3 eV from the measured one on average and up to 1.1 eV off; no alloy or metallic compound was checked, and of magnetic compounds only two oxides, whose O vacancies were 0.3 and 0.9 eV too high."}, "notes": ["It is in a supercell of 80 atoms that repeats every 12.4 Å.", "In the compound the chemical potential of Ru is at most its element's, and wherever it is lower, the vacancy costs less by as much.", "An element's sites are numbered in the order in which the structure lists them.", "The values leave out spin–orbit coupling."], "caution": "The crystal's structure or ground state is in some doubt; see the notes after the results.", "structure": {"cell": {"a": 6.196, "c": 9.973}, "sites": [["Ru", "2a", 0, 0, 0.25], ["Ru", "2d", 0.5, 0.5, 0], ["Ru", "4i", 0, 0.5, 0.1238], ["Sn", "4e", 0.3205, 0.3205, 0.25], ["Sn", "8j", 0.1582, 0.2782, 0.9159]], "relaxed_in": "r²SCAN", "starting_structure": "a measured one from the Crystallography Open Database"}, "values": {"formation_energy_with_its_atom_put_in_its_element_eV": 1.47, "the_same_with_no_atom_moved_eV": 1.76, "element_as": "hcp Ru (space group P6_3/mmc)", "change_of_net_moment_muB": 0.0}, "ground_state": {"method": "r²SCAN", "program": "dft", "energy_above_hull_meV_per_atom": 0, "magnetic_order": "none"}, "notes_on_the_results": {"notes": ["Of the sites that DFT relaxed, the cheapest is Ru1.", "Relaxing moves the nearest atoms: 6 Sn by between 0.08 Å inwards and 0.04 Å outwards.", "A learned potential (PET-OMat) gave DFT its first guesses, and found no other low minimum by pushing the atoms around this vacancy. Also relaxed: Ru3, 0.07 eV higher (its largest move is Sn's 0.30 Å); Ru2, 0.10 eV higher (its largest move is Sn's 0.16 Å).", "The remaining notes are on the crystal's structure and ground state.", "The ground state's bands, in r²SCAN, touch or overlap only slightly, and that functional can close a real gap.", "Spin–orbit coupling takes the ground state's density of states at the Fermi level from 0.04 to 0.00 per eV per atom."]}, "run_times": {"this_property": ["The learned potential PET-OMat, relaxations of a supercell with a vacancy (79 atoms, 3 defect positions): 64 s on 16 vCPUs (AMD EPYC).", "r²SCAN relaxation in a fixed cell, 4 runs (16 k-points): from 66 s (79 atoms, 5 steps) to 3.4 min (79 atoms, 8 steps) on 16 vCPUs (AMD EPYC), summing to 7.9 min.", "r²SCAN single point, 13 runs: from 33 s (20 atoms, 500 k-points) to 6.7 min (79 atoms, 5×5×5 k-mesh) on 16 vCPUs (AMD EPYC), summing to 32 min.", "r²SCAN single point (20 atoms, 64 k-points): 26 s on 4 vCPUs (AMD EPYC).", "Together these used 11 vCPU-hours.", "Its runs, timed or not, include those on the perfect crystal, but not any shared ones behind its element's energy."]}}